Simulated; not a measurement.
{"reaction": "[SiO(OH)₃]⁻ + C₄H₆O₆ ⇌ [Si(C₄H₄O₆)(OH)₃]⁻ + H₂O", "what": "Exchange of hydroxide, oxide or water for C₄H₆O₆, to give Si(IV) with 1 × L-tartrate, at a net charge of −1", "ligand": {"name": "L-tartrate", "as_a_neutral_molecule": "C₄H₆O₆", "SMILES_without_its_movable_protons,_and_with_its_donors_numbered": "[O-:2]C(=[O:3])[C@H]([O-:1])[C@@H]([O-:6])C([O-:4])=[O:5]"}, "about": "An equilibrium in water at 25 °C and infinite dilution, of the sort that decides what wet etches, cleans and polishes dissolve and keep in solution. A complex here has one central atom, and is given in its lowest form found, with whatever number of bound waters that has. Ions and ligands are crossed to fill series, so many of these species would really precipitate, polymerise or react further, or form too slowly to be seen, and none of that is considered.", "series": ["Exchange of hydroxide, oxide or water for C₄H₆O₆, to give M(IV) with 1 × L-tartrate, at a net charge of −1", "Exchange of hydroxide, oxide or water for L, with a charge of 0, to give Si(IV) with 1 × L, at a net charge of −1", "Exchange of hydroxide, oxide or water for C₄H₆O₆, to give Si(IV) with n × L-tartrate, at a net charge of −1", "Exchange of hydroxide, oxide or water for C₄H₆O₆, to give Si(IV) with 1 × L-tartrate, at a net charge of q"], "method": {"solvent": "There are two models of the water, both inside a continuum. The fuller one gives each solute 12 explicit outer waters, beyond any that are bound to its centre. The other has no outer waters. The continuum has no hydrogen bonds, and hydrates small or highly charged ions too weakly, so without outer waters a reaction that neutralises charge is often too favourable by many powers of ten.", "structures": "The learned potential OrbMol-v2, with a cheap continuum and corrections from DFT, searched the number of bound waters, the donors, the protons' places, the shape and the conformation. The lowest forms were then relaxed in B3LYP-D4 by PySCF, in C-PCM water with SMD's radii, with def2-SVP on H to F, def2-TZVP on heavier atoms (less the main groups' f functions), and diffuse functions on N, chalcogens and halogens. They were ranked by their free energy in ωB97M-V, the main method, less 8 kJ/mol for each bound water, which is our estimate of its gain from outer waters. The lowest was given outer waters, as were any close second and any likely form with one or two more bound waters, which may last only among outer ones. The lowest of those was then taken, by that method and the potential's vibrations, or by DFT's own where those were in doubt. It's used in every method. The model with no outer waters uses the form from which that cluster was begun, which needn't be its own lowest. Except under its clusters, a species is described below as it is with no outer waters.", "outer_waters": "The learned potential searched about 250 arrangements of the outer waters on that form, and B3LYP-D4 relaxed the whole of the likeliest cluster in which the solute keeps its protons and ligands. Its vibrations are from one-sided differences of DFT's forces, less the potential's estimate of their anharmonic error. A solute X has the chemical potential of X(H₂O)₁₂, less that of (H₂O)₁₂ at a twelfth of the liquid's concentration. One minimum so stands for the liquid's many arrangements. Bound waters may come off as it relaxes, which leaves more than 12 outer ones, and those further ones are subtracted at water's own chemical potential. The solute's conformation isn't searched again among the waters, so it may keep an inner hydrogen bond that they would really open. A free ligand, or an ion with only water's ligands, usually has the mean of two or three independent searches. Any CCSD(T) value with outer waters is ωB97M-V's, plus what CCSD(T) changes in the reaction without them, in which each proton is for this counted as H₃O⁺ less H₂O. There is none if a species has another form among the waters.", "free_energies": "All methods share the terms for nuclear motion: a rigid rotor with B3LYP-D4's unscaled harmonic vibrations, from differences of its forces, with Grimme's free-rotor entropy for modes under about 100 cm⁻¹. Small imaginary wavenumbers, which waters' nearly free turns often give, count as real. The terms include the spin's multiplicity and the symmetry number, which for a complex and its clusters is that of its donors on the nearest ideal polyhedron, halved if it's chiral and its ligand isn't. A linear complex has the whole molecule's, if that is larger. Other forms, conformers and orbital degeneracy aren't counted. Solutes are at 1 mol/L, and water is the pure liquid.", "energies": "Final energies are single points by PySCF, in the def2-TZVPD basis with density fitting, in SMD's continuum of water at 25 °C, with SMD18's radii for Br and I and at least 2 Å for each metal. Elements past Kr have def2's scalar-relativistic core potentials, and there is no other relativity, no spin–orbit coupling and no counterpoise correction. The second continuum is C-PCM, with 1.2 times the van der Waals radii (1.32 Å for H, and at least 2.4 Å for metals) and no surface tensions. The values in a vacuum are on the same structures. There most ions with two or more negative charges don't bind their last electrons, which only the basis holds in. CCSD(T) is a composite estimate of its basis limit in a vacuum, with ωB97M-V's solvation energy added: Hartree–Fock in quadruple zeta, MP2's correlation extrapolated from triple and quadruple zeta (both by PySCF), and Psi4's DLPNO-CCSD(T) less its local MP2 in triple zeta, with its normal cut-offs, but for a tight one on pairs and looser ones on triples. The bases are jun-cc-pV(n+d)Z for H, B to F and Al to Cl, cc-pwCVnZ for the d block, and aug-cc-pwCVnZ less its highest diffuse shell for the heavier p block, with core potentials from Cu on. The d block's outer cores and the heavier p block's d shells are correlated, and other cores are frozen. On 14 small reactions of ours, the local approximation was 0.014 eV (0.6% of their mean size) from canonical CCSD(T) on average, and at most 0.04 eV (3%), and bound every complex a little too weakly.", "water": "With outer waters, a water molecule's chemical potential is the step from (H₂O)₁₂ to (H₂O)₁₃, by the means of about 16 searches of each. Without them, it's that of one molecule in the continuum, at 55.34 mol/L.", "properties": "Charges, spins and Wiberg's bond orders are of ωB97M-V's orbitals in SMD, in intrinsic atomic orbitals that are built on the free atoms' Hartree–Fock orbitals. The frontier levels are that calculation's too, where the lowest empty one is often a diffuse state, and the dipole is about the centre of mass.", "tests": "Of 464 species that were searched again with twice the starts, 13 came out over 14 kJ/mol lower with outer waters, which is 2.5 powers of ten in a constant, and 13 as much higher. The largest fall was 25 kJ/mol. Of 925 searches of outer waters on ions that had several, 1 ended over 25 kJ/mol above their middle one, or the lower of two. Such a stray is left out, but wouldn't be noticed in a complex with a ligand, which nearly always has only one. In 189 reactions with no outer waters, ωB97M-V/def2-QZVPPD was 2.9 kJ/mol from the main method on average (4.2% of their free energies' mean size). In 189 reactions with no outer waters, ωB97M-V by Psi4 was 0.9 kJ/mol from the main method on average (1.3% of their free energies' mean size).", "runs": "The runs below include those on rival forms, whose warnings needn't apply to the forms that are used."}, "results": [{"model": "with 12 outer waters", "equation": "[SiO(OH)₃]⁻ + C₄H₆O₆ ⇌ [Si(C₄H₄O₆)(OH)₃]⁻ + H₂O", "known_error": "We found too few measured constants of this sort to check it. As a rough guide, this is the check of our binding constants. Against 553 binding constants that were measured, or follow from measured constants, ωB97M-V's values with 12 outer waters were 2.5 powers of ten off on average (50% of their mean size), with a mean error of +1.8.", "scatter": "Independent searches of one solute's outer waters scatter by about 6 kJ/mol, which here is a standard deviation of about 1.4 in the value.", "log₁₀ K of exchange": {"ωB97M-V": 5.8, "PBE0-D3(BJ)": 3.8, "r²SCAN-D4": 3.1, "CCSD(T)": 5.8}, "agreement": "The 4 methods agree in sign, and span 2.7, or 47% of ωB97M-V's value. They share the structures and the model of the water, whose errors aren't in that spread."}, {"model": "with no outer waters", "equation": "[SiO(OH)₃]⁻ + C₄H₆O₆ ⇌ [Si(C₄H₄O₆)(OH)₃]⁻ + H₂O", "known_error": "We found too few measured constants of this sort to check it. As a rough guide, this is the check of our binding constants. Against 553 binding constants that were measured, or follow from measured constants, ωB97M-V's values with no outer waters were 9.3 powers of ten off on average (185% of their mean size), with a mean error of +9.3.", "log₁₀ K of exchange": {"ωB97M-V": 10.8, "PBE0-D3(BJ)": 10.7, "r²SCAN-D4": 10.7, "LC-ωPBE-D3(BJ)": 11.5, "CCSD(T)": 10.8}, "agreement": "The 5 methods agree in sign, and span 0.8, or 7% of ωB97M-V's value. They share the structures and the model of the water, whose errors aren't in that spread.", "in_another_continuum": {"ωB97M-V in C-PCM": 13.4}}], "free_energy's_parts_kJ_per_mol": {"ωB97M-V energy in a vacuum": -191.6, "ωB97M-V SMD solvation": 102.3, "B3LYP-D4 nuclear motion, with spin and symmetry": 27.6, "total with no outer waters": -61.7, "ωB97M-V change to the model with outer waters": 28.5, "total with 12 outer waters": -33.2}, "species": [{"species": "[SiO(OH)₃]⁻", "spin": "singlet", "coordination_number": 4, "shape": "tetrahedral", "bonds_to_the_centre": [{"donor": "O", "B3LYP-D4_lengths_Å": [1.571], "ωB97M-V_bond_orders": [1.11]}, {"donor": "OH", "B3LYP-D4_lengths_Å": [1.67, 1.67, 1.68], "ωB97M-V_bond_orders": [0.67, 0.67, 0.66]}], "ωB97M-V_charges_e": {"Si": 1.86, "OH, on average": -0.54, "O": -1.24}, "most_positive_proton": {"on": "O", "ωB97M-V_charge_e": 0.41, "B3LYP-D4_bond_length_Å": 0.968}, "ωB97M-V_levels_eV": {"highest filled": -9.656, "lowest empty": 0.748}, "ωB97M-V_dipole_D": 3.57, "ωB97M-V_SMD_solvation_energy_kJ_per_mol": -329.1, "CCSD_T1_diagnostic": 0.0133, "B3LYP-D4_zero_point_energy_kJ_per_mol": 117.5, "symmetry_number": 3, "searched": {"relaxations by the learned potential": 264, "constitutions ranked by DFT": 7, "forms that DFT began to relax": 6}, "other_forms": [{"form": "[Si(OH)₅]⁻", "spin": "singlet", "shape": "trigonal bipyramidal", "donors": {"OH": 5}, "free_energy_above_it_with_no_outer_waters_kJ_per_mol": {"ωB97M-V": 16.2, "PBE0-D3(BJ)": 18.6, "r²SCAN-D4": 14.7, "LC-ωPBE-D3(BJ)": 17.8}}], "forms_compared_with_outer_waters": {"about": "Each is from its own search, and as DFT left it. Their free energies are by ωB97M-V and the learned potential's vibrations, and are unsure by about 10 kJ/mol. ", "forms": [{"form": "[SiO(OH)₃]⁻", "spin": "singlet", "shape": "tetrahedral", "donors": {"OH": 3, "O": 1}, "free_energy_kJ_per_mol": 0}, {"form": "[Si(OH)₅]⁻", "spin": "singlet", "shape": "trigonal bipyramidal", "donors": {"OH": 5}, "free_energy_kJ_per_mol": 39}]}, "its_clusters_with_outer_waters": [{"hydrogen_bonds_given_to_the_outer_waters": 3, "hydrogen_bonds_taken_from_them": 6, "ωB97M-V_charge_on_them_e": -0.25, "B3LYP-D4_bonds_to_the_centre_Å": {"O": [1.594], "OH": [1.651, 1.658, 1.659]}, "ωB97M-V_chemical_potential_less_that_with_no_outer_waters_kJ_per_mol": -25.1}, {"hydrogen_bonds_given_to_the_outer_waters": 3, "hydrogen_bonds_taken_from_them": 6, "ωB97M-V_charge_on_them_e": -0.25, "B3LYP-D4_bonds_to_the_centre_Å": {"O": [1.597], "OH": [1.651, 1.655, 1.659]}, "ωB97M-V_chemical_potential_less_that_with_no_outer_waters_kJ_per_mol": -25.3}]}, {"species": "C₄H₆O₆", "spin": "singlet", "the_ligands'_movable_protons_are_on": {"carboxyl O": 2, "alcohol O": 2}, "most_positive_proton": {"on": "O", "ωB97M-V_charge_e": 0.438, "B3LYP-D4_bond_length_Å": 0.977}, "ωB97M-V_most_negative_donor's_charge_e": -0.63, "ωB97M-V_levels_eV": {"highest filled": -10.452, "lowest empty": 0.773}, "ωB97M-V_dipole_D": 5.71, "ωB97M-V_SMD_solvation_energy_kJ_per_mol": -78.4, "CCSD_T1_diagnostic": 0.0147, "B3LYP-D4_zero_point_energy_kJ_per_mol": 299.2, "symmetry_number": 1, "searched": {"relaxations by the learned potential": 220, "constitutions ranked by DFT": 1, "forms that DFT began to relax": 5}, "its_clusters_with_outer_waters": [{"hydrogen_bonds_given_to_the_outer_waters": 3, "hydrogen_bonds_taken_from_them": 6, "ωB97M-V_charge_on_them_e": 0.05, "ωB97M-V_chemical_potential_less_that_with_no_outer_waters_kJ_per_mol": 4.9}, {"hydrogen_bonds_given_to_the_outer_waters": 4, "hydrogen_bonds_taken_from_them": 5, "ωB97M-V_charge_on_them_e": 0.13, "ωB97M-V_chemical_potential_less_that_with_no_outer_waters_kJ_per_mol": 5.6}, {"hydrogen_bonds_given_to_the_outer_waters": 3, "hydrogen_bonds_taken_from_them": 4, "ωB97M-V_charge_on_them_e": 0.14, "ωB97M-V_chemical_potential_less_that_with_no_outer_waters_kJ_per_mol": -3.9}]}, {"species": "[Si(C₄H₄O₆)(OH)₃]⁻", "spin": "singlet", "coordination_number": 5, "shape": "trigonal bipyramidal", "opposite_each_other": ["OH and carboxyl O of C₄H₄O₆"], "bonds_to_the_centre": [{"donor": "alcohol O of C₄H₄O₆", "B3LYP-D4_lengths_Å": [1.698], "ωB97M-V_bond_orders": [0.63]}, {"donor": "carboxyl O of C₄H₄O₆", "B3LYP-D4_lengths_Å": [1.935], "ωB97M-V_bond_orders": [0.39]}, {"donor": "OH", "B3LYP-D4_lengths_Å": [1.67, 1.675, 1.709], "ωB97M-V_bond_orders": [0.7, 0.7, 0.63]}], "ωB97M-V_charges_e": {"Si": 1.87, "C₄H₄O₆": -1.27, "OH, on average": -0.53}, "the_ligands'_movable_protons_are_on": {"alcohol O": 1, "carboxyl O": 1}, "most_positive_proton": {"on": "O", "ωB97M-V_charge_e": 0.427, "B3LYP-D4_bond_length_Å": 0.981}, "ωB97M-V_levels_eV": {"highest filled": -10.088, "lowest empty": 0.726}, "ωB97M-V_dipole_D": 5.18, "ωB97M-V_SMD_solvation_energy_kJ_per_mol": -274.4, "CCSD_T1_diagnostic": 0.0145, "B3LYP-D4_zero_point_energy_kJ_per_mol": 361.3, "symmetry_number": 1, "searched": {"relaxations by the learned potential": 792, "constitutions ranked by DFT": 87, "forms that DFT began to relax": 12}, "other_forms": [{"form": "[Si(C₄H₃O₆)(OH)₂]⁻", "spin": "singlet", "shape": "tetrahedral", "donors": {"carboxyl O of C₄H₃O₆": 1, "alcohol O of C₄H₃O₆": 1, "OH": 2}, "the_ligands'_movable_protons_are_on": {"alcohol O": 1}, "free_energy_above_it_with_no_outer_waters_kJ_per_mol": {"ωB97M-V": 17.9, "PBE0-D3(BJ)": 16.5, "r²SCAN-D4": 18.5, "LC-ωPBE-D3(BJ)": 17.5}}], "B3LYP-D4_harmonic_wavenumbers_cm⁻¹": "34 45 64 88 123 154 169 207 235 258 299 309 332 368 379 409 411 435 481 499 512 540 591 624 671 680 702 716 777 805 839 852 902 915 926 936 953 1020 1091 1166 1199 1234 1256 1316 1332 1354 1378 1397 1703 1781 3066 3092 3596 3717 3811 3827 3834", "B3LYP-D4_atoms_Å": "Si 0.000 0.000 0.000; O -1.755 0.508 0.639; C -2.706 0.411 -0.223; O -3.891 0.678 -0.019; C -2.194 -0.111 -1.569; O -0.795 -0.223 -1.484; C -2.569 0.814 -2.731; O -1.892 2.052 -2.667; C -2.340 0.124 -4.083; O -1.685 0.840 -4.988; O -2.751 -0.991 -4.337; H -2.661 -1.095 -1.744; H -3.651 1.016 -2.680; O 1.534 -0.373 -0.655; O -0.101 -1.239 1.123; O 0.533 1.497 0.511; H -0.975 1.889 -2.382; H 1.540 -1.146 -1.235; H -0.139 2.020 0.971; H 0.708 -1.770 1.163; H -1.453 1.710 -4.597", "its_clusters_with_outer_waters": [{"hydrogen_bonds_given_to_the_outer_waters": 5, "hydrogen_bonds_taken_from_them": 7, "ωB97M-V_charge_on_them_e": -0.03, "B3LYP-D4_bonds_to_the_centre_Å": {"alcohol O of C₄H₄O₆": [1.695], "carboxyl O of C₄H₄O₆": [1.934], "OH": [1.669, 1.678, 1.701]}, "ωB97M-V_chemical_potential_less_that_with_no_outer_waters_kJ_per_mol": -3.6}], "the_first_cluster's_B3LYP-D4_atoms_Å": "Si 0.000 0.000 0.000; O -1.488 0.674 1.035; C -2.500 1.059 0.354; O -3.519 1.581 0.827; C -2.315 0.789 -1.139; O -1.009 0.312 -1.327; C -2.578 2.052 -1.975; O -1.761 3.129 -1.592; C -2.502 1.692 -3.466; O -1.536 2.201 -4.212; O -3.323 0.934 -3.957; H -3.055 0.023 -1.432; H -3.623 2.350 -1.799; O 1.252 -0.635 -0.961; O -0.225 -1.404 0.891; O 0.914 1.224 0.671; H -0.830 2.981 -1.876; H 1.495 -0.122 -1.766; H 0.482 1.809 1.332; H 0.365 -2.138 0.630; H -0.821 2.710 -3.721; O 0.268 0.087 -5.232; H -0.323 0.856 -5.127; H 0.442 0.027 -6.184; O 1.925 0.831 -3.138; H 2.898 0.988 -3.145; H 1.623 0.500 -4.009; O -0.157 3.009 2.529; H -1.065 2.843 2.894; H 0.381 3.319 3.273; O 3.074 2.603 -0.303; H 2.626 3.433 -0.575; H 2.334 2.033 0.020; O 0.571 3.139 -2.989; H 1.145 2.330 -2.975; H 0.978 3.815 -2.395; O 1.535 4.824 -1.078; H 1.834 5.735 -1.213; H 0.741 4.874 -0.479; O 4.452 1.513 -2.397; H 4.900 2.239 -2.857; H 3.989 1.940 -1.628; O -1.728 -1.672 -4.214; H -2.423 -1.005 -4.088; H -0.983 -1.154 -4.584; O -0.694 4.742 0.458; H -1.248 4.179 -0.118; H -0.476 4.166 1.229; O 1.709 -3.181 -0.348; H 1.259 -3.769 -0.973; H 1.657 -2.278 -0.759; O -2.761 2.630 3.281; H -2.889 1.963 3.972; H -3.111 2.212 2.456; O -2.815 -2.413 0.756; H -3.237 -1.881 0.064; H -1.902 -2.049 0.818"}], "run_times": ["a search by a learned potential (OrbMol-v2, with a cheap continuum), with single points by B3LYP-D4 in C-PCM water in PySCF, 2 runs (3 to 11 atoms): 18 to 79 s each on 8 vCPUs (AMD EPYC).", "relaxation of the likeliest forms by B3LYP-D4 in C-PCM water, in PySCF, 2 runs (3 to 11 atoms): 17 to 200 s each on 4 vCPUs (AMD EPYC).", "a search by a learned potential (OrbMol-v2, with a cheap continuum), with single points and forces by B3LYP-D4 in C-PCM water in PySCF (14 atoms): 115 s on 8 vCPUs (AMD EPYC).", "vibrations by B3LYP-D4 in C-PCM water, in PySCF, 3 runs (3 to 11 atoms): 5 to 208 s each on 4 vCPUs (AMD EPYC).", "def2-TZVPD single points in PySCF, in four functionals in SMD water, and in ωB97M-V also in C-PCM and a vacuum, 15 runs (3 to 21 atoms): 11 to 1,018 s each on 4 vCPUs (AMD EPYC, Intel Xeon).", "a search for forms with more bound waters by a learned potential (OrbMol-v2, with a cheap continuum), with single points by B3LYP-D4 in C-PCM water in PySCF, 2 runs (14 to 24 atoms): 29 to 53 s each on 8 vCPUs (AMD EPYC, Intel Xeon).", "a search of outer waters by a learned potential (OrbMol-v2, with a cheap continuum), 8 runs (44 to 57 atoms): 627 to 1,247 s each on 32 vCPUs (AMD EPYC, Intel Xeon).", "relaxation with outer waters by B3LYP-D4 in C-PCM water, in PySCF, 8 runs (44 to 57 atoms): 468 to 2,382 s each on 16 vCPUs (AMD EPYC, Intel Xeon).", "def2-TZVPD single points in PySCF, in three functionals in SMD water, 7 runs (44 to 52 atoms): 587 to 1,033 s each on 16 vCPUs (AMD EPYC, Intel Xeon).", "vibrations with outer waters by B3LYP-D4 in C-PCM water, in PySCF, 11 runs (44 to 57 atoms): 1,365 to 2,145 s each on 32 vCPUs (AMD EPYC, Intel Xeon).", "a search by a learned potential (OrbMol-v2, with a cheap continuum), with single points by B3LYP-D4 in C-PCM water in PySCF, 2 runs (16 to 24 atoms): 230 to 474 s each on 16 vCPUs (AMD EPYC, Intel Xeon).", "relaxation of the likeliest forms by B3LYP-D4 in C-PCM water, in PySCF, 4 runs (16 to 24 atoms): 71 to 612 s each on 8 vCPUs (AMD EPYC, Intel Xeon).", "vibrations by B3LYP-D4 in C-PCM water, in PySCF, 3 runs (16 to 21 atoms): 182 to 728 s each on 16 vCPUs (AMD EPYC, Intel Xeon).", "a search by a learned potential (OrbMol-v2, with a cheap continuum), with single points and forces by B3LYP-D4 in C-PCM water in PySCF, 2 runs (24 to 27 atoms): 544 to 566 s each on 16 vCPUs (AMD EPYC).", "def2-TZVPD single points in PySCF, in three functionals in SMD water (57 atoms): 1,076 s on 32 vCPUs (AMD EPYC)."]}